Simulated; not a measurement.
{"material": "ZrO2 with Ta on 3.12% of the cation sites and N on 1.56% of the anion sites, stress-free", "wanted": "its permittivity, stiffness and piezoelectric constants", "series": ["Fluorite oxides with 1 Ta on cation sites and 1 N on anion sites, in a cell of 32 formula units, stress-free: the host changes", "ZrO2 with 1 X on cation sites and 1 N on anion sites, in a cell of 32 formula units, stress-free: the element X changes", "ZrO2 with n Ta on cation sites and n N on anion sites, in a cell of 32 formula units, stress-free: the number n changes"], "method": "Plane-wave PAW DFT in our DFT code, at 0 K, in a neutral periodic cell of 32 formula units, Zr31TaO63N, with a smooth cutoff centred at 570 eV (510 in HSE06). Structures were searched with the learned potential PET-MAD, and relaxed on the forces of r²SCAN+rVV10. The cations are in one fixed quasi-random arrangement. Vacancies and guest anions are on the lowest sites that a search of each stress-free phase found. The search for the tetragonal phase leans against forms in which Hf and Zr lose their eighth bond, so such a form can lie lower. The cell's edges are relaxed and its angles held, but for the monoclinic one. Values in r²SCAN, PBEsol, LDA and HSE06 are each relaxed again in that functional, on its own lattice. Gaps are between the last filled and the first empty level on four k-points that include Γ, after a search for lower electronic states. Optical permittivities and Born charges are by perturbation theory, on k-points that our DFT code refines. The ions' harmonic response, the stiffness and the Berry phases are by finite differences on the k-point (¼, ¼, ¼), and in HSE06 on those four points.", "definitions": "Permittivities are relative and at fixed strain, stiffnesses are at fixed field, and piezoelectric constants are the proper ones. All are those of one domain, with no part from moving walls, hopping defects or a change of phase. Axes 1, 2 and 3 are x, y and z, which lie along or near each cell's a, b and c. In the polar phase a is the long axis, and c points along the polarisation as counted from the fluorite structure. The tetragonal phase has a cell like the fluorite's, and its fourfold axis is that of its largest shift, which is usually a. d33f is along c, with the plane across it clamped. A mean is a third of the trace. The effective polar frequency is that at which one vibration with all the Born charges' strength would give the ions' part of the permittivity. The shifts are means along axis 3, for a field or a strain along it, and linearity is tested only there. Coordinations are Hoppe's effective ones.", "known_errors": ["Mean errors of r²SCAN+rVV10 against measurements at room temperature, with marks that were set beforehand: monoclinic and polar fluorites' static permittivity, 17% on 4 values (mark 25%); bulk yttria-stabilised zirconia's static permittivity, 21% on 4 values (mark 20%) and 44% on 1 change with doping, which misses; doped tetragonal and cubic films' static permittivity, 41% on 6 values (mark 25%), which misses; yttria-stabilised zirconia's optical permittivity, 9% on 1 value (mark 10%).", "For HfO2 and its alloys alone, the sizes were off by these amounts: static permittivity −31 to +145% (8 values).", "For ZrO2 and its alloys alone, the sizes were off by these amounts: static permittivity −11 to +27% (6 values); optical permittivity +9% (1 value).", "Laboratories differ by up to about half on these permittivities. Stiffnesses, piezoelectric constants, strained films and uncompensated vacancies weren't checked against measurements.", "Against denser k-meshes, in one or two doped cells, the semilocal permittivities, stiffnesses and e33 moved by 0.2% at most, and the shears' e by under 2%, but the one k-point splits tetragonal HfO2's two equal principal values by up to 6%.", "In 16 polar cells VASP, along our DFT code's patterns of shifts, differed on average by 2.9% in the ions' part of ε33, 3.7% in e33 and 0.6% in C33.", "In 3 doped hafnias, the standard deviation between two or three quasi-random arrangements was 0 to 2% in the monoclinic phase's mean static permittivity, 1 to 5% in the polar one's, 18 to 39% in the tetragonal one's and 7 to 43% in e33.", "In 5 doped zirconias, the standard deviation between two or three quasi-random arrangements was 0 to 1% in the monoclinic phase's mean static permittivity, 1 to 10% in the polar one's, 2 to 7% in the tetragonal one's and 3 to 32% in e33."], "phases": {"polar orthorhombic (Pca2₁)": {"mean_static_permittivity": {"r²SCAN+rVV10": 25.4, "r²SCAN": 26.3, "PBEsol": 26.7, "LDA": 24.9, "HSE06": 25.1}, "static_permittivity_11_22_33": {"r²SCAN+rVV10": [21.5, 27.2, 27.4], "r²SCAN": [22.0, 28.4, 28.4], "PBEsol": [22.8, 29.2, 28.1], "LDA": [21.5, 27.1, 26.0], "HSE06": [21.1, 27.1, 27.3]}, "mean_optical_permittivity": {"r²SCAN+rVV10": 5.14, "r²SCAN": 5.12, "PBEsol": 5.61, "LDA": 5.59, "HSE06": 4.76}, "e33_C_per_m2": {"r²SCAN+rVV10": -1.62, "r²SCAN": -1.47, "PBEsol": -1.51, "LDA": -1.71, "HSE06": -1.41}, "e31_C_per_m2": {"r²SCAN+rVV10": -1.81, "r²SCAN": -2.12, "PBEsol": -1.67, "LDA": -1.28, "HSE06": -2.19}, "e32_C_per_m2": {"r²SCAN+rVV10": -1.95, "r²SCAN": -1.97, "PBEsol": -1.83, "LDA": -1.73, "HSE06": -1.87}, "e15_C_per_m2": {"r²SCAN+rVV10": -0.29, "r²SCAN": -0.35, "PBEsol": -0.29, "LDA": -0.21, "HSE06": -0.36}, "e24_C_per_m2": {"r²SCAN+rVV10": 0.75, "r²SCAN": 0.76, "PBEsol": 0.8, "LDA": 0.79, "HSE06": 0.67}, "d33_pm_per_V": {"r²SCAN+rVV10": -2.4, "r²SCAN": -1.7, "PBEsol": -2.2, "LDA": -3.2, "HSE06": -1.5}, "d31_pm_per_V": {"r²SCAN+rVV10": -2.9, "r²SCAN": -4.4, "PBEsol": -2.7, "LDA": -1.0, "HSE06": -4.9}, "d32_pm_per_V": {"r²SCAN+rVV10": -3.1, "r²SCAN": -3.0, "PBEsol": -3.1, "LDA": -2.9, "HSE06": -2.5}, "d15_pm_per_V": {"r²SCAN+rVV10": -3.2, "r²SCAN": -4.1, "PBEsol": -3.5, "LDA": -2.3, "HSE06": -4.4}, "d24_pm_per_V": {"r²SCAN+rVV10": 8.6, "r²SCAN": 8.8, "PBEsol": 9.8, "LDA": 9.1, "HSE06": 7.4}, "d33f_pm_per_V": {"r²SCAN+rVV10": -4.27, "r²SCAN": -3.83, "PBEsol": -4.1, "LDA": -4.51, "HSE06": -3.51}, "C11_C22_C33_GPa": {"r²SCAN+rVV10": [376, 390, 380], "r²SCAN": [351, 389, 385], "PBEsol": [366, 378, 369], "LDA": [405, 396, 379], "HSE06": [350, 405, 401]}, "C23_C13_C12_GPa": {"r²SCAN+rVV10": [128, 110, 145], "r²SCAN": [127, 101, 133], "PBEsol": [127, 112, 144], "LDA": [135, 129, 166], "HSE06": [131, 99, 132]}, "C44_C55_C66_GPa": {"r²SCAN+rVV10": [88, 90, 126], "r²SCAN": [86, 83, 121], "PBEsol": [82, 85, 121], "LDA": [87, 94, 131], "HSE06": [90, 83, 122]}, "Hill_bulk_and_shear_moduli_GPa": {"r²SCAN+rVV10": [212, 110], "r²SCAN": [205, 107], "PBEsol": [209, 104], "LDA": [226, 111], "HSE06": [208, 109]}, "gap_eV": {"r²SCAN+rVV10": 3.92, "r²SCAN": 3.94, "PBEsol": 3.46, "LDA": 3.44, "HSE06": 4.98}, "lattice_constants_A": {"r²SCAN+rVV10": [5.268, 5.055, 5.081], "r²SCAN": [5.284, 5.066, 5.095], "PBEsol": [5.254, 5.045, 5.069], "LDA": [5.21, 5.011, 5.029], "HSE06": [5.266, 5.052, 5.081]}, "what_explains_them_in_r²SCAN+rVV10": {"volume_per_cation_site_A3": 33.83, "density_g_per_cm3": 6.183, "by_element": {"Ta": {"coordination": 6.4, "bond_A": 2.058, "bader_charge_e": 2.95, "mean_born_charge_e": 6.18, "shift_against_O_pm_per_MV_per_cm": 1.0, "shift_against_O_pm_per_percent_of_strain": -1.2}, "Zr": {"coordination": 6.7, "bond_A": 2.147, "bader_charge_e": 2.69, "mean_born_charge_e": 5.38, "shift_against_O_pm_per_MV_per_cm": 0.9, "shift_against_O_pm_per_percent_of_strain": -1.18}, "O": {"coordination": 3.4, "bond_A": 2.143, "bader_charge_e": -1.34, "mean_born_charge_e": -2.7}, "N": {"coordination": 3.6, "bond_A": 2.107, "bader_charge_e": -1.63, "mean_born_charge_e": -3.29, "shift_against_O_pm_per_MV_per_cm": 0.43, "shift_against_O_pm_per_percent_of_strain": -0.66}}, "largest_shear_stress_that_the_held_shape_leaves_GPa": 0.2, "anions'_mean_polar_shift_A": 0.287, "vacancies'_and_guest_anions'_sites": [{"what": "N", "bonded_sites": ["Ta", "Zr", "Zr", "Zr"], "nearest_dopant_A": 2.2}], "effective_polar_frequency_per_cm": 307, "ions'_part_of_the_permittivity_33": {"linear": 22.4, "between fields of ±1 MV/cm": 22.4}, "with_the_ions_clamped": {"e33_C_per_m2": 0.66, "C33_GPa": 427}, "ions'_part_of_e33_C_per_m2": {"linear": -2.28, "between strains of ±0.5%": -2.29}}}, "tetragonal (P4₂/nmc)": {"mean_static_permittivity": {"r²SCAN+rVV10": 52.0, "r²SCAN": 58.5, "PBEsol": 54.7, "LDA": 41.4, "HSE06": 55.5}, "static_permittivity's_principal_values": {"r²SCAN+rVV10": [18.7, 64.6, 72.7], "r²SCAN": [18.4, 76.8, 80.4], "PBEsol": [20.1, 68.9, 75.1], "LDA": [20.8, 51.4, 51.9], "HSE06": [18.8, 70.9, 76.9]}, "mean_optical_permittivity": {"r²SCAN+rVV10": 5.17, "r²SCAN": 5.14, "PBEsol": 5.66, "LDA": 5.68, "HSE06": 4.8}, "Hill_bulk_and_shear_moduli_GPa": {"r²SCAN+rVV10": [188, 71]}, "gap_eV": {"r²SCAN+rVV10": 4.1, "r²SCAN": 4.12, "PBEsol": 3.58, "LDA": 3.55, "HSE06": 5.15}, "lattice_constants_A": {"r²SCAN+rVV10": [5.203, 5.08, 5.08], "r²SCAN": [5.231, 5.092, 5.092], "PBEsol": [5.179, 5.068, 5.068], "LDA": [5.11, 5.031, 5.031], "HSE06": [5.206, 5.074, 5.074]}, "share_of_Hf_and_Zr_with_eight_bonds_of_those_that_vacancies_allow": {"r²SCAN+rVV10": 1.0, "r²SCAN": 1.0, "PBEsol": 1.0, "LDA": 1.0, "HSE06": 1.0}, "what_explains_them_in_r²SCAN+rVV10": {"volume_per_cation_site_A3": 33.57, "density_g_per_cm3": 6.23, "by_element": {"Ta": {"coordination": 4.5, "bond_A": 1.959, "bader_charge_e": 2.89, "mean_born_charge_e": 5.87, "shift_against_O_pm_per_MV_per_cm": 3.71}, "Zr": {"coordination": 6.7, "bond_A": 2.155, "bader_charge_e": 2.7, "mean_born_charge_e": 5.46, "shift_against_O_pm_per_MV_per_cm": 2.47}, "O": {"coordination": 3.3, "bond_A": 2.15, "bader_charge_e": -1.35, "mean_born_charge_e": -2.73}, "N": {"coordination": 2.8, "bond_A": 2.053, "bader_charge_e": -1.62, "mean_born_charge_e": -3.21, "shift_against_O_pm_per_MV_per_cm": 0.35}}, "anions'_mean_tetragonal_shift_along_a_b_c_A": [0.27, 0.02, 0.02], "vacancies'_and_guest_anions'_sites": [{"what": "N", "bonded_sites": ["Ta", "Zr", "Zr", "Zr"], "nearest_dopant_A": 2.1}], "effective_polar_frequency_per_cm": 204, "ions'_part_of_the_permittivity_33": {"linear": 63.3, "between fields of ±1 MV/cm": 62.7}}}, "monoclinic (P2₁/c)": {"mean_static_permittivity": {"r²SCAN+rVV10": 20.1, "r²SCAN": 20.4, "PBEsol": 20.9, "LDA": 19.8, "HSE06": 19.6}, "static_permittivity's_principal_values": {"r²SCAN+rVV10": [16.2, 21.4, 22.7], "r²SCAN": [16.6, 21.6, 23.0], "PBEsol": [17.0, 22.1, 23.7], "LDA": [16.0, 20.8, 22.5], "HSE06": [16.3, 20.5, 21.8]}, "mean_optical_permittivity": {"r²SCAN+rVV10": 4.97, "r²SCAN": 4.93, "PBEsol": 5.4, "LDA": 5.39, "HSE06": 4.59}, "Hill_bulk_and_shear_moduli_GPa": {"r²SCAN+rVV10": [175, 93]}, "gap_eV": {"r²SCAN+rVV10": 3.81, "r²SCAN": 3.84, "PBEsol": 3.35, "LDA": 3.33, "HSE06": 4.88}, "lattice_constants_A": {"r²SCAN+rVV10": [5.294, 5.125, 5.222], "r²SCAN": [5.332, 5.149, 5.216], "PBEsol": [5.297, 5.124, 5.203], "LDA": [5.243, 5.083, 5.173], "HSE06": [5.322, 5.145, 5.19]}, "what_explains_them_in_r²SCAN+rVV10": {"angles_deg": [90.0, 90.0, 99.2], "volume_per_cation_site_A3": 34.97, "density_g_per_cm3": 5.981, "by_element": {"Ta": {"coordination": 6.5, "bond_A": 2.061, "bader_charge_e": 2.95, "mean_born_charge_e": 6.09, "shift_against_O_pm_per_MV_per_cm": 0.7}, "Zr": {"coordination": 6.7, "bond_A": 2.143, "bader_charge_e": 2.68, "mean_born_charge_e": 5.32, "shift_against_O_pm_per_MV_per_cm": 0.57}, "O": {"coordination": 3.4, "bond_A": 2.14, "bader_charge_e": -1.34, "mean_born_charge_e": -2.66}, "N": {"coordination": 3.6, "bond_A": 2.127, "bader_charge_e": -1.65, "mean_born_charge_e": -3.25, "shift_against_O_pm_per_MV_per_cm": 0.04}}, "largest_shear_stress_that_the_held_shape_leaves_GPa": 0.2, "vacancies'_and_guest_anions'_sites": [{"what": "N", "bonded_sites": ["Ta", "Zr", "Zr", "Zr"], "nearest_dopant_A": 2.2}], "effective_polar_frequency_per_cm": 349, "ions'_part_of_the_permittivity_33": {"linear": 16.3, "between fields of ±1 MV/cm": 16.3}}}}, "changes": {"from": "ZrO2, stress-free", "the polar phase's mean static permittivity": {"r²SCAN+rVV10": 0.4, "r²SCAN": 0.5, "PBEsol": 0.3, "LDA": 0.4, "HSE06": 0.3, "methods_agree_on_the_sign": "yes"}, "the polar phase's e33, in C/m²": {"r²SCAN+rVV10": 0.04, "r²SCAN": 0.01, "PBEsol": 0.05, "LDA": 0.07, "HSE06": 0.0, "methods_agree_on_the_sign": "too close to tell"}, "the polar phase's d33 with its plane clamped, in pm/V": {"r²SCAN+rVV10": 0.16, "r²SCAN": 0.07, "PBEsol": 0.19, "LDA": 0.25, "HSE06": 0.05, "methods_agree_on_the_sign": "too close to tell"}, "the tetragonal phase's mean static permittivity": {"r²SCAN+rVV10": 3.3, "r²SCAN": 1.7, "PBEsol": 3.2, "LDA": 1.2, "HSE06": 3.2, "methods_agree_on_the_sign": "yes"}, "the monoclinic phase's mean static permittivity": {"r²SCAN+rVV10": 0.3, "r²SCAN": 0.3, "PBEsol": 0.3, "LDA": 0.3, "HSE06": 0.4, "methods_agree_on_the_sign": "yes"}}, "r²SCAN+rVV10_structure_of_the_polar_phase": {"cell_A": [[10.536, 0.0, 0.0], [0.0, 10.111, 0.0], [0.0, 0.0, 10.162]], "fractional_positions": {"Ta": "0.9891 0.9856 0.9965", "Zr": "0.9846 0.9913 0.5002; 0.0163 0.7619 0.7521; 0.0163 0.7576 0.2520; 0.9848 0.4919 0.9999; 0.9852 0.4923 0.5005; 0.0152 0.2584 0.7501; 0.0145 0.2581 0.2506; 0.7644 0.9925 0.7508; 0.7663 0.9932 0.2480; 0.7341 0.7573 0.9993; 0.7343 0.7591 0.5001; 0.7657 0.4920 0.7503; 0.7653 0.4911 0.2507; 0.7355 0.2574 0.9997; 0.7346 0.2591 0.5010; 0.4847 0.9908 0.0003; 0.4841 0.9915 0.5006; 0.5146 0.7587 0.7501; 0.5155 0.7584 0.2506; 0.4841 0.4918 0.9999; 0.4841 0.4917 0.4997; 0.5147 0.2588 0.7500; 0.5156 0.2588 0.2499; 0.2634 0.9900 0.7524; 0.2661 0.9916 0.2516; 0.2318 0.7624 0.9998; 0.2346 0.7585 0.5010; 0.2649 0.4921 0.7500; 0.2650 0.4913 0.2472; 0.2359 0.2564 0.9969; 0.2346 0.2584 0.5000", "O": "0.8647 0.8607 0.8769; 0.8833 0.8571 0.6249; 0.8656 0.8556 0.3722; 0.8916 0.8598 0.1195; 0.9321 0.5927 0.8230; 0.8164 0.5907 0.5697; 0.9333 0.5895 0.3203; 0.8170 0.5914 0.0717; 0.8657 0.3567 0.8743; 0.8840 0.3570 0.6248; 0.8664 0.3548 0.3743; 0.8848 0.3548 0.1238; 0.9348 0.0909 0.8281; 0.8178 0.0919 0.5725; 0.9336 0.0900 0.3198; 0.8180 0.0869 0.0655; 0.6156 0.8947 0.8744; 0.6338 0.8947 0.6249; 0.6162 0.8947 0.3743; 0.6361 0.8921 0.1245; 0.6838 0.6613 0.8194; 0.5660 0.6609 0.5682; 0.6833 0.6594 0.3196; 0.5660 0.6602 0.0687; 0.6160 0.3939 0.8745; 0.6339 0.3947 0.6244; 0.6161 0.3937 0.3746; 0.6349 0.3935 0.1243; 0.6839 0.1610 0.8184; 0.5667 0.1602 0.5691; 0.6849 0.1599 0.3190; 0.5678 0.1584 0.0700; 0.3675 0.8543 0.8750; 0.3832 0.8561 0.6253; 0.3667 0.8554 0.3751; 0.3832 0.8562 0.1253; 0.4347 0.5887 0.8174; 0.3166 0.5898 0.5692; 0.4335 0.5891 0.3178; 0.3155 0.5883 0.0670; 0.3656 0.3561 0.8742; 0.3839 0.3555 0.6238; 0.3653 0.3560 0.3735; 0.3849 0.3547 0.1234; 0.4333 0.0905 0.8209; 0.3157 0.0896 0.5670; 0.4341 0.0900 0.3189; 0.3160 0.0895 0.0694; 0.1339 0.8945 0.6237; 0.1165 0.8938 0.3756; 0.1308 0.8972 0.1275; 0.1835 0.6600 0.8194; 0.0669 0.6604 0.5690; 0.1844 0.6600 0.3194; 0.0684 0.6569 0.0742; 0.1149 0.3945 0.8740; 0.1339 0.3944 0.6239; 0.1152 0.3942 0.3731; 0.1342 0.3863 0.1229; 0.1859 0.1648 0.8137; 0.0654 0.1603 0.5687; 0.1828 0.1601 0.3174; 0.0634 0.1483 0.0630", "N": "0.1116 0.8997 0.8797"}}, "run_times": ["one phase's search with PET-MAD, and its r²SCAN+rVV10 relaxations in our DFT code, 6 runs (96 atoms): 499 to 1,921 s each on 8 vCPUs (AMD EPYC, Intel Xeon).", "r²SCAN+rVV10 relaxations and responses to fields and strains, for 3 phases, in our DFT code (96 atoms): 4,197 s on 16 vCPUs (AMD EPYC 9R45).", "the phases relaxed again in r²SCAN, in our DFT code, with steps from PET-MAD (96 atoms): 1,408 s on 8 vCPUs (Intel Xeon).", "r²SCAN relaxations and responses to fields and strains, for 3 phases, in our DFT code (96 atoms): 2,235 s on 16 vCPUs (AMD EPYC).", "the phases relaxed again in PBEsol, in our DFT code, with steps from PET-MAD (96 atoms): 305 s on 8 vCPUs (Intel Xeon).", "PBEsol relaxations and responses to fields and strains, for 3 phases, in our DFT code (96 atoms): 1,110 s on 16 vCPUs (AMD EPYC).", "the phases relaxed again in LDA, in our DFT code, with steps from PET-MAD (96 atoms): 330 s on 8 vCPUs (Intel Xeon).", "LDA relaxations and responses to fields and strains, for 3 phases, in our DFT code (96 atoms): 1,539 s on 16 vCPUs (AMD EPYC 9755).", "HSE06 relaxations and responses to fields and strains, for 3 phases, in our DFT code (96 atoms): 376 s on one H100."]}